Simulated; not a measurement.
{"formula": "Na3Np3PuS8", "space_group": "R-3m", "property": "electric field gradients and quadrupole couplings", "method": {"name": "r²SCAN", "program": "dft", "known_error": "In our tests on 74 crystals, none a known magnet or with a U, 83 quadrupole couplings lay typically 10% from the measured ones, but small ones can be far off, and in four salts with nearly degenerate d orbitals Fe's Mössbauer splittings were mostly 1.6 to 3 times too large."}, "notes": ["The gradients are for atoms at rest. Vzz is the tensor's principal value of largest size. A coupling is the size of eQVzz/h, for the isotope's tabulated quadrupole moment Q (Stone, IAEA, INDC(NDS)-0833, 2021). A site's number counts its element's sites in the structure's order.", "Spin–orbit coupling is left out, which can move the gradients at and beside Np and Pu. In our tests it moved some heavy elements' by next to nothing, and Bi's in Bi₂Se₃ by over half.", "The gradients are those of the magnetic state, whose order, uneven filling of the orbitals or slight distortion can give a site a gradient or an asymmetry that the structure's symmetry forbids. Where it makes a site's atoms differ, the largest is given. An NQR line leaves out the hyperfine field of that order, which would split it.", "The remaining notes are on the crystal's structure and ground state.", "A partly filled 5f shell has several states in r²SCAN, and a calculation can end in one that is up to 0.1 eV per atom above the lowest, with another gap and another ranking of the magnetic orders.", "The ground state's moments on neptunium and plutonium are the spins alone, without the orbital moments that spin–orbit coupling brings. The real moments on neptunium and plutonium, and their order, may be quite different, or they may vanish.", "r²SCAN puts the filled 5f levels of neptunium and plutonium too high and the empty ones too low, which can close a gap, and then makes its magnetic order unreliable.", "r²SCAN can give a metal moments that are too large, or that the real one lacks, and can choose the wrong order."], "caution": "Some of these results are doubtful; see the notes after them.", "structure": {"cell": {"a": 8.16, "c": 19.749}, "sites": [["Na", "9d", 0.5, 0, 0.5], ["Np", "9e", 0.5, 0, 0], ["Pu", "3a", 0, 0, 0], ["S", "6c", 0, 0, 0.2558], ["S", "18h", 0.1689, 0.8311, 0.5925]], "relaxed_in": "r²SCAN", "starting_structure": "a calculated one from the Alexandria database"}, "values": {"sites": {"Na": {"Vzz_1e21_V_per_m2": -0.1, "asymmetry": 0.12, "Vzz_axis": "along c", "isotope": "23Na", "quadrupole_coupling_size_MHz": 0.249, "highest_NQR_line_MHz": 0.125}, "Np": {"Vzz_1e21_V_per_m2": null}, "Pu": {"Vzz_1e21_V_per_m2": null}, "S1": {"Vzz_1e21_V_per_m2": 0.39, "asymmetry": 0.0, "isotope": "33S", "quadrupole_coupling_size_MHz": 0.661, "highest_NQR_line_MHz": 0.33}, "S2": {"Vzz_1e21_V_per_m2": -0.77, "asymmetry": 0.29, "isotope": "33S", "quadrupole_coupling_size_MHz": 1.29, "highest_NQR_line_MHz": 0.654}}}, "ground_state": {"method": "r²SCAN", "program": "dft", "energy_above_hull_meV_per_atom": 29, "magnetic_order": "ferromagnetic", "kind_of_order_is_decided_in_this_method": false}, "notes_on_the_results": {"notes": ["In 10²¹ V/m², Vzz comes out as +19.0 (asymmetry 0.43) at Np and +18.3 (asymmetry 0.00) at Pu. That isn't given as a value, since the f shell may be partly filled, and this calculation can't be relied on for which of its orbitals are filled.", "Among the atoms of Na, Vzz lies along 3 different directions.", "At S1 and S2, a coarser mesh of k-points may change the gradient by up to a quarter, or by 0.04 × 10²¹ V/m² where it is small.", "The remaining notes are on the crystal's structure and ground state.", "The magnetic order is undecided, since the runs disagree on how the lowest states rank."]}, "run_times": {"this_property": ["r²SCAN single point with electric field gradients, 2 runs (15 atoms, spin-polarised): 8.6 min (6×6×6 k-mesh) and 15 min (8×8×8 k-mesh) on 16 vCPUs (Intel Xeon)."]}}